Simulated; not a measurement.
{"formula": "LuGa2", "space_group": "Imma", "property": "surface energy and work function", "of": {"face": "(0 1 1)", "termination": "Ga, with Ga at 0.94 Å and Lu at 1.05 Å beneath it as cut"}, "method": {"name": "r²SCAN on a slab", "program": "dft", "known_error": "In our r²SCAN tests, work functions were 0.2 eV too low on average and up to 0.7 (37 faces of 16 crystals), and five elements' mean surface energies within 21% of measurement; compounds' are untested."}, "notes": ["The surface stress is rough: in our test on one face of a metal, it went from 0.8 to 1.9 N/m with the mesh and the thickness.", "The cut breaks 27.5 Lu–Ga (3.05 to 3.49 Å), 13.7 Ga–Ga (2.66 to 2.72 Å) and 4.6 Lu–Lu (3.54 Å) bonds per nm², for the two new faces together.", "The slab is bare and stoichiometric. A learned potential (PET-OMat) chose its cut and starting positions, from which r²SCAN relaxed it. A reconstruction may have been missed, and no other thickness was tried."], "values": {"surface_energy_J_per_m2": 1.13, "work_function_eV": 4.41, "tensile_surface_stress_averaged_over_directions_N_per_m": 0.8, "outer_atoms_move_out_from_slab_middle_A": {"Ga": -0.19}}, "structure": {"cell": {"a": 4.152, "b": 6.812, "c": 8.028}, "sites": [["Lu", "4e", 0, 0.25, 0.0609], ["Ga", "8h", 0, 0.0505, 0.6599]], "relaxed_in": "r²SCAN", "starting_structure": "a calculated one from the Materials Project", "slab": {"atoms": 18, "thickness_A": 15.6, "surface_cell": {"a": 4.15, "b": 5.66, "gamma": 68.5}}}, "ground_state": {"method": "r²SCAN", "program": "dft", "energy_above_hull_meV_per_atom": 0, "magnetic_order": "none"}, "run_times": {"this_property": ["The learned potential PET-OMat, first guess at the structure, which DFT may not use (6 atoms): 7 s on 4 vCPUs (Intel Xeon).", "The learned potential PET-OMat, screening and relaxations of candidate slabs, 3 runs (at most 112 atoms): from 24 s (1 face) to 91 s (12 faces) on 16 vCPUs, summing to 2.6 min.", "r²SCAN relaxation in a fixed cell, 4 runs (cell with vacuum): from 28 s (24 atoms, 54 k-points, 4 steps) to 51 s (30 atoms, 36 k-points, 5 steps) on 16 vCPUs (AMD EPYC), summing to 2.5 min.", "r²SCAN single point, 7 runs: from 12 s (6 atoms, 1,856 k-points) to 98 s (18 atoms, 196 k-points, cell with vacuum) on 16 vCPUs, summing to 4.8 min.", "Together these used 2.7 vCPU-hours.", "These runs were for 4 cuts of its faces together."]}}